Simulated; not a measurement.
{"formula": "CaZn3Al4", "space_group": "P4/mmm", "property": "plasma frequency and Fermi velocity", "method": {"name": "r²SCAN", "program": "The DFT code and BoltzTraP2 26.3.1", "known_error": "In our tests on 28 metals, its plasma frequencies missed the measured ones by 13% in the median and were mostly too high, most of all in the magnets Fe and FeSn, at 1.7 and 2.6 times the measured."}, "notes": ["BoltzTraP2 interpolated the bands from 354 irreducible k-points. The sums over the Fermi surface are at 300 K, without spin–orbit coupling. The plasma frequency is Drude's, unscreened. All electrons are taken to have one mean free path λ, which isn't calculated. Correlations that make electrons heavier are left out."], "structure": {"cell": {"a": 4.19, "c": 8.38}, "sites": [["Ca", "1a", 0, 0, 0], ["Zn", "1b", 0, 0, 0.5], ["Zn", "2h", 0.5, 0.5, 0.1444], ["Al", "4i", 0, 0.5, 0.3215]], "relaxed_in": "r²SCAN", "starting_structure": "a calculated one from the Alexandria database"}, "values": {"plasma_frequency_eV": 5.58, "rms_fermi_velocity_1e5_m_per_s": 9.02, "resistivity_times_mean_free_path_1e-16_ohm_m2": 15.2, "lowest_plasma_frequency_eV": 3.86, "highest_plasma_frequency_eV": 6.26, "resistivity_times_mean_free_path_along_best_axis_1e-16_ohm_m2": 12.4, "resistivity_times_mean_free_path_along_worst_axis_1e-16_ohm_m2": 28.3}, "ground_state": {"method": "r²SCAN", "program": "dft", "energy_above_hull_meV_per_atom": 20, "magnetic_order": "none"}, "notes_on_the_results": {"notes": ["The plasma frequency is 6.26 eV in the ab plane and 3.86 along c, with a root mean square of 5.58. On their own k-mesh, these sums have 0.27 states per eV and atom at the Fermi level.", "The resistivity times λ is 12.4 × 10⁻¹⁶ Ω m² in the ab plane and 28.3 along c, with a harmonic mean of 15.2."]}, "run_times": {"this_property": ["r²SCAN single point with band energies, 2 runs (8 atoms, 294 k-points): 9 s (bands at 60 k-points) and 11 s (bands at 147 k-points) on 4 vCPUs (AMD EPYC).", "r²SCAN single point with band energies, 3 runs (8 atoms, 294 k-points): from 7 s to 8 s (both of those: bands at 320 k-points) on 16 vCPUs, summing to 22 s.", "BoltzTraP2, band interpolation and Boltzmann transport, 3 runs (8 atoms, 4 bands): from 7 s (60 irreducible k-points) to 10 s (147 irreducible k-points) on 4 vCPUs (AMD EPYC), summing to 26 s.", "Together these used 8.9 vCPU-minutes."]}}